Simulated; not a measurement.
{"formula": "MgBi2", "space_group": "C2/m", "property": "optical response and colour of a metal", "method": {"name": "r²SCAN+rVV10", "program": "dft", "known_error": "In our tests on 21 metals, its reflectance near 633 nm missed the measured one by 4 percentage points in the median, but by 19 to 28 in copper, TiN and AuAl₂, and in an earlier test by 38 in VN."}, "notes": ["The spectrum is that of independent particles, without local fields or spin–orbit coupling. The free electrons' damping isn't calculated, but taken as 0.1 eV. The transitions between bands are smeared by 0.1 eV, and their lifetimes, which would smooth peaks and dips, are left out.", "A reflectance is a flat surface's at normal incidence, and the colour is that of its mirror reflection in daylight. They and ε are means over polarisations. The film is free-standing and has that mean ε, and the sunlight is AM1.5G. The sphere is far smaller than the wavelength, and a value for a range is a mean over photon energy. The dip is the lowest clear local minimum from 390 to 750 nm, and its place is only rough.", "The lowest plasmon is taken as the first energy at which ε₁ rises through zero with an ε₂ under 2, or under 5 if that zero is sharp. The strongest peak of energy loss can lie far higher. Over 8 eV ε₁ often grazes zero, so the plasmon can be many eV wide, and another zero could have counted. Its energy hasn't been tested against measurement."], "caution": "The crystal's structure or ground state is in some doubt; see the notes after the results.", "values": {"unscreened_plasma_energy_of_free_electrons_eV": 6.53, "least_unscreened_plasma_energy_over_polarisations_eV": 4.65, "polarisation_of_plasmon_and_onset": "in the direction in which the crystal conducts best", "lowest_plasmon_eV": 12.85, "interband_onset_eV": null, "reflectance_percent": {"450 nm": 59, "550 nm": 61, "633 nm": 61, "650 nm": 62}, "permittivity_at_633_nm": {"ε1": -7.7, "ε2": 15}, "dip_in_reflectance": {"wavelength_nm": 420, "reflectance_percent": 59}, "interband_ε2": {"0.5 eV": 57, "0.75 eV": 47, "1 eV": 37, "1.25 eV": 29, "1.5 eV": 19, "2 eV": 15, "3 eV": 14, "5 eV": 5.2}, "plasmonic_quality_−ε1/ε2_at_633_nm": 0.5, "colour_CIELAB": {"L*": 82, "a*": -1, "b*": 1, "C*": 2}, "sunlight_absorbed_by_an_opaque_piece_percent": 31, "daylight_through_a_10_nm_film_percent": 25, "width_of_hyperbolic_range_eV": 0.0, "absorption_of_a_small_sphere_in_water_um2_per_um3": {"400 to 700 nm": 14, "700 to 1350 nm": 4.2}, "mean_interband_ε2_from_800_to_2500_nm": 37}, "structure": {"cell": {"a": 12.838, "b": 3.385, "c": 8.122, "beta": 99.77}, "sites": [["Mg", "4i", 0.1334, 0, 0.0068], ["Bi", "4i", 0.2502, 0, 0.7058], ["Bi", "4i", 0.4968, 0, 0.7171]], "relaxed_in": "r²SCAN+rVV10", "starting_structure": "a calculated one from the Materials Project"}, "ground_state": {"method": "r²SCAN+rVV10", "program": "dft", "energy_above_hull_meV_per_atom": 110, "magnetic_order": "none"}, "notes_on_the_results": {"notes": ["The free electrons' plasma energy is 6.53 eV (8.0 along b, 6.5 at 15° from a and 4.6 at 24° from c). The plasmon is given for light polarised in the direction in which the crystal conducts best. With the transitions between bands, the lowest plasmon lies at 12.85 eV, where that polarisation's ε₁ rises through zero and ε₂, with the free electrons' part, is 0.57.", "For light polarised in the direction in which the crystal conducts best, the ε₂ of the transitions between bands is already over 1 at 0.3 eV, the lowest energy that is looked at, so no onset is given. A clear window, in which it stays under 1 just above the plasmon, is looked for only where the plasmon lies under 5 eV.", "At 633 nm, by axis, ε is −18 + 12i along b, −7.9 + 23i at 11° from a and 3.3 + 11i at 21° from c. Depending on the polarisation, the reflectance runs from 40 to 80%, a contrast of 40 points.", "The absorption of a small sphere of it in water has no strong, clear peak between 0.5 and 5 eV, but rises to 87 μm² per μm³ by 5 eV. The sphere's plasmon needs ε₁ near −3.5 and a small ε₂.", "From 1.83 eV to 3.11 eV, ε₁ is negative for one polarisation and positive for another. But to count as hyperbolic it has to be larger in size than ε₂ in both, and no such range is 0.05 eV wide. Within that stretch it comes nearest at 2.08 eV, where ε is −16 + 12i along b and 5.0 + 13i at 21° from c.", "The remaining notes are on the crystal's structure and ground state.", "The crystal's relaxation moved far from the starting structure.", "The crystal's strongest bonds, judged by their lengths, formed layers before its relaxation, and now form a three-dimensional network."]}, "run_times": {"this_property": ["r²SCAN+rVV10 single point with independent-particle optics (6 atoms, 400 k-points, 90 bands, k·p interpolation between the k-points): 39 s on 16 vCPUs (Intel Xeon)."]}}